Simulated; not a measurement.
{"formula": "Sr3TiO5", "space_group": "I4/mcm", "property": "surface energy and band edges", "of": {"face": "(1 1 2)", "termination": "half a plane of Sr4O2, with 2 O at 1.11 Å beneath it as cut"}, "method": {"name": "r²SCAN on a slab, with HSE06 for the band edges that are marked so", "program": "dft", "known_error": "In our tests on ten faces, ionisation energies were on average 0.4 eV off in HSE06 and 0.8 in r²SCAN, and up to 1.1 and 1.7 too low (MgO), and seven faces' affinities 0.3 and 0.4 eV off on average, and up to 0.9 and 1.2; the surface energy is untested."}, "notes": ["The band edges are the crystal's own, and leave out the face's states in the gap.", "The cut leaves half of one plane on each side, and a face that ends in a whole plane can have very different values.", "The cut breaks 32.7 Sr–O (2.45 to 2.87 Å) bonds per nm², for the two new faces together.", "The slab is bare and stoichiometric. A learned potential (PET-OMat) chose its cut and starting positions, from which r²SCAN relaxed it, with its middle held. A reconstruction may have been missed.", "The remaining notes are on the crystal's structure and ground state.", "In a wide-gap oxide of Ti, V, Nb, Ta, Mo or W, the gap in r²SCAN is typically 0 to 15% below the measured edge of absorption, by our tests."], "caution": "Some of these results are doubtful; see the notes after them.", "values": {"surface_energy_J_per_m2": 0.9, "ionisation_energy_eV": 2.92, "electron_affinity_eV": -0.55, "ionisation_energy_hse06_eV": 3.59, "electron_affinity_hse06_eV": -1.01, "gap_at_face_eV": 2.18, "empty_surface_states_below_conduction_bottom_eV": 1.3, "tensile_surface_stress_averaged_over_directions_N_per_m": -0.8, "outer_atoms_move_out_from_slab_middle_A": {"O": 0.01, "Sr": {"least": -0.25, "greatest": 0.01}}}, "structure": {"cell": {"a": 6.897, "c": 11.448}, "sites": [["Sr", "4a", 0, 0, 0.25], ["Sr", "8h", 0.1791, 0.6791, 0], ["Ti", "4b", 0, 0.5, 0.25], ["O", "4c", 0, 0, 0], ["O", "16l", 0.1453, 0.6453, 0.3474]], "relaxed_in": "r²SCAN", "starting_structure": "a calculated one from the Alexandria database", "slab": {"atoms": 90, "thickness_A": 18.6, "surface_cell": {"a": 7.52, "b": 9.75, "gamma": 90.0}}}, "ground_state": {"method": "r²SCAN", "program": "dft", "energy_above_hull_meV_per_atom": 64, "magnetic_order": "none"}, "notes_on_the_results": {"notes": ["Relaxing moves O atoms by up to 1.6 Å, so the values are of a face that has rearranged, and may no longer end as it was cut.", "The surface energy isn't converged with thickness: a thinner slab gives 0.99 J/m².", "Relaxed in a learned potential, the crystal itself gains a little by distorting, which may have lowered this surface energy by up to 0.06 J/m².", "The lowest of the face's empty states lies only 0.75 eV under the vacuum level, and so may reach well outside the face.", "The gap at the face isn't converged with thickness: a thinner slab's is at most 1.62 eV.", "The surface stress isn't converged with thickness: a thinner slab gives -0.5 N/m."]}, "run_times": {"this_property": ["The learned potential PET-OMat, first guess at the structure, which DFT may not use (18 atoms): 18 s on 4 vCPUs (Intel Xeon).", "The learned potential PET-OMat, screening and relaxations of candidate slabs, 4 runs (at most 128 atoms): from 3.2 min (1 face) to 12 min (12 faces) on 16 vCPUs (AMD EPYC), summing to 25 min.", "r²SCAN relaxation in a fixed cell (90 atoms, 4 k-points, cell with vacuum, 7 steps): 5 s on one H100 GPU.", "r²SCAN relaxation in a fixed cell, 8 runs (cell with vacuum): from 18 s (54 atoms, 6 k-points, 7 steps) to 4.3 min (144 atoms, 4 k-points, 10 steps) on 16 vCPUs, summing to 12 min.", "r²SCAN single point, 4 runs: from 15 s (18 atoms, 45 k-points) to 3.9 min (90 atoms, 6 k-points, cell with vacuum) on 4 vCPUs (Intel Xeon), summing to 5.2 min.", "r²SCAN single point, 11 runs (cell with vacuum): from 11 s (90 atoms, 2 k-points) to 2.2 min (144 atoms, 6 k-points) on 16 vCPUs, summing to 7.7 min.", "r²SCAN single point with band energies, 4 runs (cell with vacuum): from 72 s (90 atoms, 9 k-points, bands at 13 k-points) to 3.6 min (144 atoms, 6 k-points, bands at 14 k-points) on 16 vCPUs, summing to 9.4 min.", "r²SCAN single point with band energies (18 atoms, 3×3×3 k-mesh, bands at 1 k-point): 9 s on 4 vCPUs (Intel Xeon).", "HSE06 single point with band energies (18 atoms, 3×3×3 k-mesh, bands at 2 k-points): 12 s on 16 vCPUs (AMD EPYC).", "HSE06 single point, 2 runs (cell with vacuum): 94 s (54 atoms, 4 k-points) and 99 s (90 atoms, 2 k-points) on 16 vCPUs (Intel Xeon).", "Together these used 16 vCPU-hours and 5 s of an H100.", "These runs were for 5 cuts of its faces together."]}}